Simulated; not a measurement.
{"formula": "AlN", "space_group": "P6_3mc", "property": "point defect", "of": {"defect": "N on Al's site", "site": ["Al", "2a", 0, 0, 0]}, "method": {"name": "r²SCAN supercell at one k-point, searched from several starting structures in PBEsol, corrected for its size, and set against HSE06's band edges", "program": "VASP 6.6.1, with our DFT code for the band edges and the permittivity, and pydefect 0.10.1 for the correction", "known_error": "This sort of defect wasn't checked systematically, but donors' levels deeper than 0.1 eV were 0.4 eV from measured ones on average, and anion vacancies' 0.6 eV; formation energies were 0.5 eV off for Schottky and Frenkel pairs, nearly all in halides, and a like calculation of neutral oxygen vacancies was 0.8 eV off."}, "notes": ["Aligned by the mean electrostatic potential, HSE06's valence-band top lies 0.67 eV below r²SCAN's, and its conduction-band bottom 0.02 eV below r²SCAN's, whose gap is 4.66 eV with the supercell's settings. Unless it is said below, a deep level stays put while those edges move, so its depth changes by that edge's shift.", "N₂ is taken as no richer than at 1000 K and 1 bar, and all else is at 0 K.", "Each charge's spin was chosen at a k-point that splits degenerate levels, and in PBEsol unless another came close there, so a higher one may be the true one. Only the nearest neighbours are listed, so longer bonds may be left out. HSE06 often makes so wide a gap too narrow, by a few tenths of an eV or, in the widest, by over 2 eV, so levels may lie further from one edge or both than is given, and one just inside the true gap may be missed. The edges' error also passes into the formation energies of charged states, and of those with a shallow or localised carrier.", "The remaining notes are on the crystal's structure and ground state.", "A crystal with this formula and space group has been made, but this one began from another, predicted structure, and needn't have the same arrangement of atoms.", "The gap in r²SCAN is typically 20 to 30% too narrow, by our tests."], "caution": "Some of these results are doubtful; see the notes after them.", "structure": {"cell": {"a": 3.097, "c": 10.034}, "sites": [["Al", "2a", 0, 0, 0], ["Al", "2b", "1/3", "2/3", 0.2489], ["N", "2a", 0, 0, 0.3105], ["N", "2b", "1/3", "2/3", 0.0605]], "relaxed_in": "r²SCAN", "starting_structure": "a calculated one from the Open Quantum Materials Database"}, "values": {"host_band_gap_eV": 5.31, "stable_charges": [2, 1, 0, -1, -2], "further_charges_may_be_stable": true, "transition_levels": [{"charges": "+2/+1", "above_valence_band_eV": 1.38, "below_conduction_band_eV": 3.93}, {"charges": "+1/0", "above_valence_band_eV": 2.34, "below_conduction_band_eV": 2.96}, {"charges": "0/-1", "above_valence_band_eV": 2.84, "below_conduction_band_eV": 2.47}, {"charges": "-1/-2", "above_valence_band_eV": 3.88, "below_conduction_band_eV": 1.43}], "formation_energy_with_fermi_level_at_valence_band_top_eV": {"+2": 5.51, "+1": 6.88, "0": 9.23, "-1": 12.07, "-2": 15.95}, "formation_energy_with_fermi_level_in_mid_gap_eV": 9.23, "growth_for_these_energies": {"favours_the_defect": "most", "chemical_potentials_from_elements_at_0_K_eV": {"N": -1.03, "Al": -2.21}, "in_equilibrium_with": ["N₂ gas at 1000 K and 1 bar"]}, "opposite_growth": {"chemical_potentials_from_elements_at_0_K_eV": {"N": -3.24, "Al": 0.0}, "in_equilibrium_with": ["elemental Al"], "adds_to_formation_energy_eV": 4.41}, "unpaired_electrons": {"+2": 0, "+1": 1, "0": 0, "-1": 1, "-2": null}, "capture_of_a_carrier": {"charge_before": -1, "captures": "hole", "zero_phonon_line_eV": 2.84, "relaxation_energy_eV": 0.89, "mean_phonon_energy_meV": 65, "huang_rhys_factor": 13.7, "classical_barrier_to_nonradiative_capture_eV": 1.06, "emission_peak_if_radiative_eV": 1.95, "emission_width_at_300_K_eV": 0.62}}, "ground_state": {"method": "r²SCAN", "program": "our DFT code", "energy_above_hull_meV_per_atom": 13, "magnetic_order": "none"}, "notes_on_the_results": {"notes": ["Charges from +2 to −2 were calculated, in a supercell of 96 atoms whose images lie 10.0 Å apart. There, at one mean-value k-point, away from Γ, VASP relaxed 23 defect structures with PBEsol, and then, with r²SCAN, the best at each charge that the defect held. A relaxation stops, often at its first step in the second functional, once it is predicted to gain under 4 meV more in the first or 8 meV in the second, and that gain is counted. One that runs out of steps may have up to 50 meV left. The size correction (after Kumagai and Oba) uses a static permittivity of 7.9 to 8.5 by axis. Of two sites it is on the one that is lowest at a charge of +2, by 0.05 eV in PBEsol. Its other charges were started only there, and on another site its levels may differ.", "At a charge of +2, it has 4 N at 1.56 Å, where Al had 4 N at 1.89 Å. At a charge of +1, with one unpaired electron and 80% of the atoms' spin on two N, it has 3 N at 1.51 Å, where Al had 4 N at 1.89 Å (of which 1 N is now 2.40 Å away), and lies 0.3 Å off the site. At a charge of 0, it has 3 N at 1.56 Å, where Al had 4 N at 1.89 Å (of which 1 N is now 3.04 Å away), and lies 0.9 Å off the site. At a charge of −1, with one unpaired electron and 66% of the atoms' spin on one N, it has 2 N at 1.49 Å, where Al had 4 N at 1.89 Å (of which 2 N are now 2.51 to 3.08 Å away), and lies 1.0 Å off the site. At a charge of −2, with two unpaired electrons and 66% of the atoms' spin on one N, it has 1 N at 1.37 Å, where Al had 4 N at 1.89 Å (of which 3 N are now 2.48 to 3.12 Å away), and lies 1.2 Å off the site.", "At a charge of −1 the defect can capture a hole from the valence-band top, which frees 2.84 eV. The atoms then move, by 3.6 amu^½ Å in mass-weighted distance, and give 0.89 eV to phonons, so the emission peaks at 1.95 eV. Of that relaxation, 0.21 eV is the correction for the cell's size, mostly for the ions' polarisation beyond it. The motion and its forces are only those within the cell. By the forces that set off that motion, the phonons' mean energy is 65 meV, and so the Huang–Rhys factor is 14. That makes the band 0.57 eV wide at half its height in the cold, and 0.62 eV at 300 K. The two states' parabolas cross 1.1 eV up, which is the classical barrier to capture without light. Any error in HSE06's gap passes into these energies. Stiff modes rule the phonons' mean energy, so the Huang–Rhys factor is a lower bound. In our tests in GaN, this method's emission peaks were 0.15 to 0.9 eV too low.", "The spin isn't settled, since with no unpaired electrons the charge of −2 lies only about 0.14 eV higher than with two.", "A separate search, for the crystal's doping limits, found this defect lower, with a formation energy at the valence-band top of 20.69 eV at a charge of −3, though perhaps on another site. So a stable charge or a level may be missing or wrong here.", "The remaining notes are on the crystal's structure and ground state.", "The crystal lies 13 meV per atom above another structure of this formula, a measured one (COD 9008860) in space group P6_3mc too but with its atoms arranged differently."]}, "run_times": {"this_property": ["Our DFT code, r²SCAN single point (8 atoms, 192 k-points): 7 s on 4 vCPUs (AMD EPYC).", "Our DFT code, HSE06 single point (8 atoms, 72 k-points): 8 s on 16 vCPUs (AMD EPYC).", "Our DFT code, r²SCAN single point with band energies (8 atoms, 300 k-points, bands at 4 k-points): 7 s on 4 vCPUs (AMD EPYC).", "Our DFT code, r²SCAN DFPT Γ-point phonons, permittivity and Born charges with their ground state (8 atoms, 192 k-points, further k-points of its own for the field's response): 11 s on 16 vCPUs (AMD EPYC).", "pydefect, finite-size charge corrections, 24 runs: 2 to 3 s each on 4 vCPUs (AMD EPYC), summing to 54 s.", "Its runs, timed or not, include those on the perfect crystal, and any on an element, but not those behind its hull of competing phases."]}}